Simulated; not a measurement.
{"material": "amorphous SiO₂/largely crystalline HfO₂ with an oxide layer of 75% Pb and 25% Sr", "family": "dipole layers between amorphous silica and largely crystalline hafnia", "design": {"dopant": "Pb", "codopant": "Sr", "share": 25}, "added_cations_1e14_per_cm2": {"Pb": 5.44, "Sr": 1.81}, "method": "Learned potentials made this structure. NEP89 quenched the two films, and PET-MAD relaxed them, and then, with every mass set to 25 u, melted the middle of the stack at 5000 K, held it at 3200 K for 4.5 ps, cooled it to 1400 K in 9 ps and then to 100 K, and relaxed it. r²SCAN at 500 eV (PAW, Γ point, dipole correction) then relaxed it for up to 12 steps, towards 0.12 eV/Å. Atoms tagged 0 stayed where the potentials put them, and those tagged 2 moved as one body. The undoped stacks' and crystalline oxides' values were calculated beforehand in the DFT code, with the same PAW files. A threshold shift is the vacuum step of a blank, which is the same stack with a layer of HfO₂, less this stack's.", "check_against_measurements": "This method missed its check: for six elements, differences between mean shifts were 0.32 V off, where 0.25 was allowed and predicting no change gives 0.44. That supports a large change's direction, and not its size. The other quantities are unchecked. No measured shift was compared for Pb. Measured with Sr alone, in other stacks: the most negative of five caps of unknown dose (Kirsch et al., Applied Physics Letters, 2008), whose shifts were 0.25 to 0.6 V in size (Sivasubramani et al., VLSI Symposium 2007).", "limits": "There is no silicon channel, gate metal or fixed charge, and the layer was put at the interface by hand. The potentials have no explicit long-range electrostatics. PET-MAD's energies favour large dipoles more than r²SCAN's do, so it probably exaggerates differences between layers. The slab's free faces can set its gap. The melt's height is fixed by an assumed volume for each oxide, which the added thickness mostly repeats.", "note": "This is one small glass. Its step scatters from glass to glass by 0.6 to 1.2 V, depending on the layer, so only the mean of many is a prediction. A state's shares are as the DFT code divides it among the atoms, and another division would give other shares.", "zero_of_the_shifts": "The blank only adds HfO₂ to HfO₂, which should shift nothing, yet its vacuum step lies 0.26 ± 0.05 V from that of the stack with no layer, for an unknown cause. So the zero of these shifts is unsure by about that much, and those from the blank were mostly more negative than the measured ones.", "threshold_shift_of_all_cells_V": {"mean": -1.01, "standard_error": 0.082, "cells": 128, "mean_from_the_stack_with_no_layer": -0.745}, "r2SCAN": {"vacuum_step_hafnia_less_silica_eV": 0.295, "slab_gap_eV": 3.015, "highest_filled_state_shares": {"O": 0.95, "Si": 0.0, "Hf": 0.05, "Sr": 0.0, "Pb": 0.0}, "lowest_empty_state_shares": {"O": 0.45, "Si": 0.26, "Hf": 0.0, "Sr": 0.0, "Pb": 0.29}, "threshold_shift_V": -2.201, "largest_force_left_eV_per_angstrom": 0.124, "dopants": {"Pb": {"effective_coordination_number": 3.05, "oxygen_bond_angstrom": 2.32, "share_of_its_oxygens_on_Si": 0.64, "share_of_its_oxygens_on_Hf": 0.43}, "Sr": {"effective_coordination_number": 4.88, "oxygen_bond_angstrom": 2.515, "share_of_its_oxygens_on_Si": 0.5, "share_of_its_oxygens_on_Hf": 0.58}}, "Si_O_Si_bridges": 40, "oxygens_on_one_Si": 16, "O_O_bonds": 0}, "structure_from_the_learned_potentials": {"cell_angstrom": [10.5, 10.5, 30.0], "elements": "O O O O O Si O Si O O O O Si O Si O Si O Si O O O O Si O Si Si Si O Si O O O Si O Si Si O Si Si O O Si O O Si O Si O O O O O O O Si Si O O O O Si O O O O O O Si O O Si O Hf O O O O Hf Hf O O Hf O O Hf O O Hf O Hf O O O O O Hf O Hf O O O O O O O Hf O O O Hf Hf Hf O O Hf O Hf Hf O O O Hf Hf Hf O O O O O O Hf Hf Hf O O Hf O O O O O O Hf Sr O Pb Pb Pb O O Pb O Pb O O O Sr Pb O", "tags": "0001011101010110011000000001011011100000001011011100110001011111101111011222212112112211212122221211222212212112211212122211112221121112111112121111111111111111", "positions_angstrom": [[1.98, 3.914, 8.129], [7.871, 2.614, 8.247], [5.545, 5.747, 6.751], [0.867, 8.819, 13.378], [4.013, 0.08, 6.171], [3.262, 0.999, 12.405], [0.882, 5.263, 12.759], [0.044, 5.949, 11.552], [9.98, 6.447, 5.369], [6.57, 1.284, 14.779], [4.756, 4.007, 8.519], [3.128, 7.524, 12.659], [0.583, 4.335, 8.859], [7.173, 9.48, 10.12], [6.445, 7.783, 17.184], [0.914, 9.46, 9.109], [7.845, 2.907, 6.632], [8.978, 5.939, 11.773], [2.013, 0.048, 9.839], [8.814, 4.104, 6.111], [8.344, 1.584, 5.797], [6.611, 7.559, 8.428], [1.002, 4.284, 5.715], [5.262, 9.753, 6.787], [1.362, 9.98, 6.595], [8.335, 0.04, 6.319], [10.143, 5.045, 6.21], [10.37, 1.685, 15.948], [5.351, 8.254, 6.164], [6.291, 1.587, 13.256], [2.238, 2.236, 12.676], [2.798, 0.661, 8.423], [6.187, 5.04, 10.881], [8.078, 10.402, 11.099], [3.075, 10.167, 13.273], [9.176, 7.733, 6.008], [5.084, 4.227, 6.949], [10.095, 8.07, 7.304], [2.203, 3.553, 6.541], [0.196, 9.522, 7.66], [6.27, 3.27, 6.381], [4.989, 9.603, 8.374], [2.517, 8.683, 13.632], [9.394, 0.018, 7.574], [8.895, 0.956, 10.186], [4.878, 4.175, 10.113], [2.123, 1.965, 6.236], [0.24, 9.023, 11.899], [9.113, 9.364, 11.859], [7.186, 0.595, 12.25], [6.756, 10.362, 6.658], [8.835, 9.25, 5.39], [5.173, 6.701, 17.266], [2.885, 8.4, 15.157], [10.26, 2.956, 9.031], [2.582, 0.539, 6.823], [6.294, 7.138, 6.881], [5.526, 9.118, 16.902], [7.734, 7.048, 6.2], [5.174, 7.99, 10.591], [8.295, 3.375, 10.709], [6.838, 3.577, 11.335], [5.612, 2.776, 10.577], [0.461, 7.554, 11.198], [1.007, 10.325, 11.221], [10.331, 5.324, 7.812], [3.262, 0.527, 10.786], [0.668, 5.151, 10.228], [8.828, 2.43, 9.515], [4.748, 1.533, 12.799], [3.7, 4.014, 6.133], [5.927, 8.706, 9.382], [10.026, 0.742, 14.622], [1.816, 7.348, 23.103], [5.314, 0.665, 24.631], [0.066, 0.979, 22.804], [5.313, 3.472, 24.569], [1.82, 2.685, 21.033], [8.817, 2.098, 23.098], [3.689, 3.351, 20.452], [5.244, 10.02, 20.313], [1.814, 0.666, 24.626], [1.837, 6.482, 19.19], [9.031, 1.458, 16.921], [5.318, 8.725, 24.577], [5.317, 7.349, 23.107], [8.738, 4.718, 20.757], [1.764, 7.623, 20.922], [3.567, 10.014, 24.202], [1.992, 6.954, 17.28], [0.068, 10.016, 24.2], [6.993, 7.645, 18.795], [3.566, 0.98, 22.811], [8.817, 5.913, 24.628], [5.312, 5.912, 24.63], [7.07, 8.757, 22.626], [1.712, 0.924, 18.582], [0.066, 6.232, 22.808], [8.85, 1.025, 19.142], [5.437, 7.515, 20.977], [1.815, 5.912, 24.624], [3.566, 6.232, 22.808], [1.812, 3.472, 24.563], [7.066, 6.233, 22.815], [3.073, 9.958, 17.992], [3.56, 3.502, 22.613], [0.064, 4.761, 24.193], [10.33, 3.19, 15.301], [0.066, 8.752, 22.622], [0.097, 2.284, 18.994], [10.472, 3.48, 20.551], [3.562, 4.762, 24.194], [5.315, 2.098, 23.102], [6.99, 5.139, 18.973], [5.31, 4.714, 20.762], [7.067, 10.015, 24.206], [5.363, 2.26, 20.938], [1.815, 2.097, 23.095], [7.07, 9.062, 20.384], [1.819, 8.723, 24.572], [8.815, 3.474, 24.567], [0.061, 3.503, 22.61], [3.563, 8.275, 17.027], [5.229, 6.205, 19.433], [0.016, 9.019, 20.403], [8.77, 2.233, 20.933], [7.064, 3.506, 22.616], [7.066, 0.983, 22.817], [8.818, 8.724, 24.58], [10.446, 10.239, 18.761], [3.337, 2.134, 18.894], [7.064, 4.763, 24.199], [7.012, 3.591, 20.453], [3.529, 9.103, 20.554], [0.421, 5.184, 19.674], [8.821, 0.666, 24.628], [8.854, 6.147, 19.382], [7.338, 2.51, 18.739], [3.664, 7.686, 19.124], [8.754, 7.59, 20.906], [10.4, 7.588, 18.896], [3.575, 8.756, 22.621], [1.86, 10.205, 20.438], [8.817, 7.352, 23.108], [7.089, 7.151, 11.959], [3.582, 4.79, 10.828], [7.901, 3.849, 16.83], [3.054, 7.147, 10.51], [8.059, 10.261, 15.557], [1.242, 1.279, 16.674], [3.33, 5.104, 19.365], [10.174, 7.217, 16.468], [8.83, 10.125, 20.758], [2.89, 4.483, 13.088], [7.392, 10.229, 18.705], [7.646, 7.578, 16.163], [6.83, 3.137, 12.886], [5.316, 0.823, 18.204], [10.333, 2.517, 13.167], [9.288, 5.474, 17.499]]}, "structure_after_r2SCAN": {"cell_angstrom": [10.5, 10.5, 30.0], "elements": "O O O O O Si O Si O O O O Si O Si O Si O Si O O O O Si O Si Si Si O Si O O O Si O Si Si O Si Si O O Si O O Si O Si O O O O O O O Si Si O O O O Si O O O O O O Si O O Si O Hf O O O O Hf Hf O O Hf O O Hf O O Hf O Hf O O O O O Hf O Hf O O O O O O O Hf O O O Hf Hf Hf O O Hf O Hf Hf O O O Hf Hf Hf O O O O O O Hf Hf Hf O O Hf O O O O O O Hf Sr O Pb Pb Pb O O Pb O Pb O O O Sr Pb O", "tags": "0001011101010110011000000001011011100000001011011100110001011111101111011222212112112211212122221211222212212112211212122211112221121112111112121111111111111111", "positions_angstrom": [[1.98, 3.914, 8.129], [7.871, 2.614, 8.247], [5.545, 5.747, 6.751], [0.827, 8.663, 13.191], [4.013, 0.08, 6.171], [3.33, 0.92, 12.349], [0.938, 5.414, 12.765], [0.074, 6.0, 11.511], [9.98, 6.447, 5.369], [6.703, 0.994, 14.727], [4.756, 4.007, 8.519], [3.125, 7.468, 12.396], [0.583, 4.335, 8.859], [7.188, 9.64, 9.908], [6.582, 7.132, 16.273], [0.914, 9.46, 9.109], [7.845, 2.907, 6.632], [9.022, 5.975, 11.789], [2.043, 0.028, 9.822], [8.814, 4.104, 6.111], [8.344, 1.584, 5.797], [6.611, 7.559, 8.428], [1.002, 4.284, 5.715], [5.262, 9.753, 6.787], [1.362, 9.98, 6.595], [8.335, 0.04, 6.319], [10.143, 5.045, 6.21], [10.708, 1.231, 15.358], [5.351, 8.254, 6.164], [6.364, 1.413, 13.236], [2.409, 2.233, 12.566], [2.798, 0.661, 8.423], [6.153, 4.966, 10.971], [8.118, 10.369, 10.982], [3.016, 10.086, 13.181], [9.176, 7.733, 6.008], [5.084, 4.227, 6.949], [10.095, 8.07, 7.304], [2.203, 3.553, 6.541], [0.196, 9.522, 7.66], [6.27, 3.27, 6.381], [4.989, 9.603, 8.374], [2.466, 8.586, 13.38], [9.394, 0.018, 7.574], [8.977, 0.962, 10.159], [4.864, 4.153, 10.127], [2.123, 1.965, 6.236], [0.232, 8.99, 11.725], [9.116, 9.279, 11.676], [7.264, 0.514, 12.182], [6.756, 10.362, 6.658], [8.835, 9.25, 5.39], [5.312, 6.067, 16.478], [2.782, 8.131, 14.853], [10.26, 2.956, 9.031], [2.582, 0.539, 6.823], [6.294, 7.138, 6.881], [5.668, 8.506, 16.118], [7.734, 7.048, 6.2], [5.29, 8.005, 10.647], [8.236, 3.334, 10.708], [6.788, 3.485, 11.366], [5.546, 2.723, 10.587], [0.497, 7.548, 10.979], [1.026, 10.343, 11.186], [10.331, 5.324, 7.812], [3.323, 0.436, 10.747], [0.686, 5.098, 10.248], [8.831, 2.43, 9.515], [4.831, 1.308, 12.816], [3.7, 4.014, 6.133], [5.964, 8.716, 9.392], [10.223, 0.546, 13.918], [2.073, 6.719, 22.309], [5.571, 0.036, 23.837], [0.323, 0.349, 22.01], [5.57, 2.843, 23.774], [2.065, 2.015, 20.188], [9.074, 1.468, 22.304], [3.958, 2.729, 19.683], [5.516, 9.383, 19.528], [2.071, 0.036, 23.832], [2.078, 5.828, 18.469], [9.356, 0.85, 16.258], [5.574, 8.096, 23.783], [5.574, 6.72, 22.313], [8.983, 4.112, 19.957], [2.012, 7.029, 20.148], [3.824, 9.384, 23.408], [2.259, 6.226, 16.534], [0.324, 9.386, 23.406], [7.272, 7.039, 17.82], [3.822, 0.35, 22.016], [9.073, 5.283, 23.834], [5.568, 5.282, 23.836], [7.327, 8.128, 21.831], [1.955, 0.411, 17.984], [0.322, 5.602, 22.014], [9.094, 0.41, 18.391], [5.813, 6.86, 20.142], [2.071, 5.282, 23.83], [3.822, 5.603, 22.014], [2.069, 2.843, 23.769], [7.322, 5.604, 22.021], [3.338, 9.326, 17.572], [3.816, 2.872, 21.819], [0.32, 4.132, 23.399], [10.71, 2.817, 14.961], [0.322, 8.123, 21.828], [0.32, 1.718, 18.204], [10.699, 2.879, 19.78], [3.819, 4.133, 23.4], [5.571, 1.468, 22.307], [7.246, 4.526, 18.171], [5.574, 4.097, 19.984], [7.324, 9.386, 23.412], [5.628, 1.637, 20.142], [2.071, 1.468, 22.301], [7.312, 8.415, 19.545], [2.076, 8.094, 23.778], [9.071, 2.844, 23.773], [0.318, 2.874, 21.816], [3.788, 7.711, 16.467], [5.481, 5.565, 18.653], [0.262, 8.427, 19.663], [9.032, 1.622, 20.155], [7.321, 2.877, 21.821], [7.323, 0.353, 22.023], [9.074, 8.095, 23.786], [10.728, 9.655, 18.043], [3.64, 1.562, 18.09], [7.321, 4.133, 23.405], [7.269, 2.976, 19.68], [3.734, 8.567, 19.75], [0.628, 4.562, 18.852], [9.077, 0.037, 23.834], [9.129, 5.559, 18.588], [7.594, 1.904, 17.97], [3.902, 7.02, 18.438], [8.986, 6.976, 20.084], [10.712, 7.004, 18.147], [3.831, 8.126, 21.827], [2.054, 9.662, 19.812], [9.074, 6.722, 22.314], [7.087, 6.95, 12.489], [3.565, 4.817, 10.779], [8.125, 3.365, 16.112], [3.196, 7.134, 10.275], [8.355, 9.871, 14.917], [1.552, 0.649, 16.011], [3.569, 4.469, 18.631], [10.626, 6.751, 15.753], [9.034, 9.504, 19.974], [2.942, 4.673, 13.098], [7.674, 9.609, 17.836], [7.468, 6.904, 14.963], [6.824, 2.993, 12.906], [5.604, 0.276, 17.39], [10.594, 2.476, 12.76], [9.491, 5.072, 16.659]]}, "run_times": ["melt and quench of 2 cells with the learned potential PET-MAD, 64 runs (160 atoms): 2,044 to 4,398 s each on 4 vCPUs (AMD EPYC, Intel Xeon).", "r²SCAN relaxation, 128 runs (160 atoms): 132 to 1,260 s each on 16 vCPUs (AMD EPYC, Intel Xeon).", "HSE06 single point, 4 runs (160 atoms): 402 to 963 s each on 16 vCPUs (AMD EPYC, Intel Xeon)."]}